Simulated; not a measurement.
{"formula": "VNi5Al4", "space_group": "P4/mmm", "property": "magnetic moments under pressure", "method": {"name": "r²SCAN, from cells of slightly less and more volume with the shape and atoms relaxed, at 0 K", "program": "dft", "known_error": "In our tests of r²SCAN on three strongly magnetic metals, the net moment's fall with pressure was within 12% of the measured one in two of them, but three times too small in YFe₂, and in 29 crystals whose d ln m/d ln V was 1 or more, another meta-GGA found no magnetic order in half, and typically differed by a factor of two in the rest."}, "notes": ["The remaining notes are on the crystal's structure and ground state.", "r²SCAN can give a metal moments that are too large, or that the real one lacks, and can choose the wrong order."], "caution": "The crystal's structure or ground state is in some doubt; see the notes after the results.", "structure": {"cell": {"a": 2.833, "c": 14.754}, "sites": [["V", "1a", 0, 0, 0], ["Ni", "1d", 0.5, 0.5, 0.5], ["Ni", "2h", 0.5, 0.5, 0.106], ["Ni", "2h", 0.5, 0.5, 0.3043], ["Al", "2g", 0, 0, 0.2044], ["Al", "2g", 0, 0, 0.4019]], "relaxed_in": "r²SCAN", "starting_structure": "a calculated one from the Alexandria database"}, "values": {"log_moment_slope_with_log_volume": 1.84, "hydrostatic_bulk_modulus_GPa": 178}, "ground_state": {"method": "r²SCAN", "program": "dft", "energy_above_hull_meV_per_atom": 22, "magnetic_order": "antiferromagnetic", "kind_of_order_is_decided_in_this_method": false}, "notes_on_the_results": {"notes": ["With 2% less and more volume (steps of 0.02 in ln V), and the shape and atoms relaxed, in the same magnetic order, the pressure changes by +3.71 and −3.40 GPa, which is a bulk modulus of 178 GPa. Each 1% of volume changes a by 0.37% and c by 0.26%.", "The integral of the spin density's size, which is 0.25 μB per atom, changes by −3.68% when squeezed and by +3.66% when stretched, so d ln m/d ln V is 1.84.", "The remaining notes are on the crystal's structure and ground state.", "The magnetic order is undecided, since the lowest states are too close to rank with confidence."]}, "run_times": {"this_property": ["r²SCAN relaxation in a fixed cell, 7 runs (20 atoms, 392 k-points, spin-polarised): from 22 s (2 steps) to 58 s (3 steps) on 16 vCPUs, summing to 5.1 min."]}}